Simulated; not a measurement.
{"formula": "MgVP2O7", "space_group": "P-1", "property": "band gap and magnetic moments under pressure", "method": {"name": "r²SCAN+U (U = 1 eV on V), from cells of slightly less and more volume with the shape and atoms relaxed, at 0 K", "program": "dft", "known_error": "In our tests of r²SCAN on nine mostly stiff crystals without moments, the gap's dE/d ln V was on average 1.0 eV from the measured one and its dE/dP 7 meV per GPa, though a soft crystal's error per GPa can be many times that, and those tests say nothing of a magnet's slopes."}, "notes": ["The remaining notes are on the crystal's structure and ground state.", "In our tests on oxides, the gap in r²SCAN with a U missed measured ones by 0.5 eV on average, and was about as often too wide as too narrow.", "r²SCAN+U can choose the wrong magnetic order, or give one to a crystal that really has none."], "caution": "The crystal's structure or ground state is in some doubt; see the notes after the results.", "values": {"gap_slope_with_pressure_meV_per_GPa": 12.8, "gap_slope_with_log_volume_eV": -1.02, "least_direct_gap_slope_with_log_volume_eV": -1.88, "log_moment_slope_with_log_volume": 0.01, "hydrostatic_bulk_modulus_GPa": 79.6}, "structure": {"cell": {"a": 6.389, "b": 6.489, "c": 6.593, "alpha": 82.26, "beta": 64.42, "gamma": 80.69}, "sites": [["Mg", "2i", 0.2045, 0.1483, 0.3583], ["V", "2i", 0.3886, 0.3323, 0.7288], ["P", "2i", 0.1397, 0.6219, 0.194], ["P", "2i", 0.2678, 0.8409, 0.7448], ["O", "2i", 0.0966, 0.7608, 0.9889], ["O", "2i", 0.1031, 0.9359, 0.6372], ["O", "2i", 0.1083, 0.357, 0.6191], ["O", "2i", 0.2268, 0.3979, 0.1204], ["O", "2i", 0.3059, 0.7312, 0.234], ["O", "2i", 0.425, 0.9909, 0.7539], ["O", "2i", 0.4275, 0.6508, 0.6311]], "relaxed_in": "r²SCAN+U (U = 1 eV on V)", "starting_structure": "a calculated one from the Materials Project"}, "ground_state": {"method": "r²SCAN+U", "program": "dft", "energy_above_hull_meV_per_atom": 47, "band_gap_eV": 2.59, "magnetic_order": "ferromagnetic", "kind_of_order_is_decided_in_this_method": false}, "notes_on_the_results": {"notes": ["With 2% less and more volume (steps of 0.02 in ln V), and the shape and atoms relaxed, in the same magnetic order, the pressure changes by +1.68 and −1.50 GPa, which is a bulk modulus of 79.6 GPa. Each 1% of volume changes a by 0.19%, b by 0.38% and c by 0.42%, and the angles too.", "The r²SCAN+U gap changes by +23 meV when squeezed and by −18 meV when stretched, so dE/d ln V is −1.02 eV and dE/dP is 12.8 meV per GPa.", "The least direct gap changes by +40 meV when squeezed and by −35 meV when stretched, so its dE/d ln V is −1.88 eV and its dE/dP is 23.7 meV per GPa.", "The integral of the spin density's size, which is 0.28 μB per atom, changes by −0.02% when squeezed and by +0.01% when stretched, so d ln m/d ln V is 0.01. The net moment doesn't change.", "The remaining notes are on the crystal's structure and ground state.", "Another structure of this formula, one from the Materials Project in space group P2_1/c, lies 37 meV per atom below the crystal.", "The magnetic order is undecided, since the lowest states are too close to rank with confidence.", "The gap depends on the order: in r²SCAN+U and on the same k-points, another state, with opposed spins and no net moment, has a gap that is 0.11 eV wider."]}, "run_times": {"this_property": ["r²SCAN+U relaxation in a fixed cell, 9 runs (22 atoms, 180 k-points, spin-polarised): from 50 s (6 steps) to 3.6 min (5 steps) on 16 vCPUs, summing to 17 min.", "r²SCAN+U single point with band energies, 3 runs (22 atoms, 180 k-points, spin-polarised): from 41 s (bands at 77 k-points) to 45 s (bands at 95 k-points) on 16 vCPUs (Intel Xeon), summing to 2.2 min.", "Together these used 5.1 vCPU-hours."]}}